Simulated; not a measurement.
{"formula": "Y3ScO6", "space_group": "R-3", "property": "point defect", "of": {"defect": "Zr on Y's site"}, "method": {"name": "HSE06 supercell at one k-point, with the atoms relaxed from where r²SCAN left them after a search in PBEsol, and corrected for its size, with r²SCAN's changes of energy in a larger supercell of 180 atoms", "program": "VASP 6.6.1, with our DFT code for the band gap and the permittivities, and pydefect 0.10.1 for the correction", "known_error": "Twenty donors' levels were 0.13 eV from measured ones on average, but the eight deeper than 0.1 eV were 0.3 off and the worst 1.2; those tests had no larger supercell and no relaxation in the hybrid."}, "notes": ["Charges from +1 to −3 were calculated, in a supercell of 80 atoms whose images lie 11.0 Å apart. There, at one mean-value k-point, away from Γ, VASP relaxed 34 defect structures with PBEsol, and then, with r²SCAN, the best at each charge that the defect held. A relaxation stops, often at its first step in the second functional, once it is predicted to gain under 4 meV more in the first or 8 meV in the second, and that gain is counted. One that runs out of steps may have up to 50 meV left. The size correction (after Kumagai and Oba) uses a static permittivity of 12.2 to 13.6 by axis.", "Only the nearest neighbours are listed, so longer bonds may be left out.", "The remaining notes are on the crystal's structure and ground state.", "The gap in r²SCAN is typically 20 to 30% too narrow, by our tests."], "caution": "Some of these results are doubtful; see the notes after them.", "values": {"host_band_gap_eV": 6.19, "stable_charges": null, "transition_levels": [{"charges": "+1/-1", "above_valence_band_eV": null, "below_conduction_band_eV": null}, {"charges": "-1/-2", "above_valence_band_eV": null, "below_conduction_band_eV": null}]}, "structure": {"cell": {"a": 9.444, "c": 10.956}, "sites": [["Y", "18f", 0.0412, 0.267, 0.2058], ["Sc", "3a", 0, 0, 0], ["Sc", "3b", 0, 0, 0.5], ["O", "18f", 0.0278, 0.1856, 0.8797], ["O", "18f", 0.0274, 0.2092, 0.4033]], "relaxed_in": "r²SCAN", "starting_structure": "a calculated one from the Materials Cloud three-dimensional crystals database, as copied in the data set Massive Atomic Diversity"}, "ground_state": {"method": "r²SCAN", "program": "our DFT code", "energy_above_hull_meV_per_atom": 0, "magnetic_order": "none"}, "notes_on_the_results": {"notes": ["VASP then relaxed the perfect cell and six of the defect's structures in HSE06, on the same lattice. The perfect cell's atoms moved by up to 0.01 Å, which gained 0.01 eV, and the defect's structures were given the same moves beforehand. The valence-band top is the perfect cell's highest level, moved by r²SCAN's step from its k-point to the true top. The gap of 6.19 eV is HSE06's by our DFT code on r²SCAN's structure, less the 0.03 eV by which relaxing narrowed it at the cell's k-point.", "With r²SCAN, VASP also relaxed the states that are stable or nearly so in a larger supercell, of 180 atoms whose images lie 14.5 Å apart, and corrected them likewise. That changed their energies by −0.01 eV at +1, −0.01 eV at 0, +0.11 eV at −1, +0.15 eV at −2 and +0.40 eV at −3. HSE06 wasn't run in that cell, and its energies at those charges are given the same changes.", "As the Fermi level rises through the gap, the defect's charge seems to go from +1 to −1, then −2. (+1/−1) isn't settled: at a charge of 0, the study in r²SCAN, with self-interaction taken out, traps its electron, and the hybrid binds it less than that study does, and by under 0.6 eV if at all, starting from a structure from that study. Whatever that state's energy, the charges +1 and −1 cross 5.59 eV above the valence-band top and 0.60 eV below the conduction-band bottom, so the donor level is at least that deep. The charge of −1 may not be stable at all, since the state at a charge of 0 may lie lower. (−1/−2) isn't settled, and came out 5.92 eV above the valence-band top and 0.27 eV below the conduction-band bottom.", "Counting from the valence-band top, the study from r²SCAN's energies, in HSE06's gap of 6.22 eV on r²SCAN's structure, has (+1/0) at 5.12 eV; (0/−2) unsettled at 5.90 eV. That study's energy at a charge of 0 isn't plain r²SCAN's, whose self-interaction tends to spread a carrier. The trapped electron's energy is taken from its orbital, as calculated in the same structure without that carrier. Not all of that study's levels are settled.", "At a charge of +1, it has 6 O at 2.06 to 2.19 Å, where Y had 6 O at 2.22 to 2.34 Å. At a charge of −1, it has 5 O at 2.05 to 2.23 Å, where Y had 6 O at 2.22 to 2.34 Å (of which 1 O is now 2.81 Å away), and lies 0.4 Å off the site. At a charge of −2, with one unpaired electron and 53% of the atoms' spin on one Zr, it has 5 O at 2.09 to 2.37 Å, where Y had 6 O at 2.22 to 2.34 Å (of which 1 O is now 2.98 Å away), and lies 0.5 Å off the site.", "The defect's own relaxation in HSE06 gained 0.00 eV at +1, 0.01 eV at −1, 0.01 eV at −2 and 0.02 eV at −3. With self-interaction taken out, the study in r²SCAN traps an electron 1.10 eV from the conduction-band bottom, at a charge of 0. Methods can differ by half an eV or more on such a carrier, even on one structure.", "The following capture's numbers are only for information, and aren't settled, since its level isn't. At a charge of −2 the defect can capture a hole from the valence-band top, which frees 5.92 eV. The atoms then move, by 1.8 amu^½ Å in mass-weighted distance, and give 0.86 eV to phonons, so the emission peaks at 5.06 eV. Of that relaxation, 0.32 eV is the correction for the cell's size, mostly for the ions' polarisation beyond it. The motion and its forces are only those within the cell. By the forces that set off that motion, the phonons' mean energy is 61 meV, and so the Huang–Rhys factor is 14. That makes the band 0.54 eV wide at half its height in the cold, and 0.59 eV at 300 K. The two states' parabolas cross 7.4 eV up, which is the classical barrier to capture without light. Any error in HSE06's gap passes into these energies.", "Where Zr has a partly filled d or f shell, its levels are less sure, since its starting structures and spins are r²SCAN's, and a hybrid too can misplace such a shell. That near the conduction-band bottom, and at so high a charge, (−1/−2) may not lie in the gap at all, given the error of the correction for the cell's size.", "These further numbers aren't settled. A state at a charge of 0 isn't counted, since a carrier is bound less than in r²SCAN with its self-interaction taken out. If it is counted, then by HSE06's own states, at +1, 0, −1, −2 and −3, the metastable (+1/0) lies 0.59 eV below the conduction-band bottom.", "HSE06 often makes so wide a gap too narrow, by a few tenths of an eV or, in the widest, by over 2 eV, so levels may lie further from one edge or both than is given, and one just inside the true gap may be missed."]}, "run_times": {"this_property": ["Our DFT code, r²SCAN single point (20 atoms, 54 k-points): 10 s on 4 vCPUs (Intel Xeon 6975P-C).", "Our DFT code, HSE06 single point with band energies (20 atoms, 3×3×3 k-mesh, bands at 6 k-points): 87 s on 16 vCPUs (AMD EPYC).", "Our DFT code, r²SCAN single point with band energies (20 atoms, 81 k-points, bands at 4 k-points): 8 s on 4 vCPUs (AMD EPYC 9R45).", "Our DFT code, r²SCAN DFPT Γ-point phonons, permittivity and Born charges with their ground state (20 atoms, 54 k-points, further k-points of its own for the field's response): 1.7 min on 16 vCPUs (Intel Xeon).", "pydefect, finite-size charge corrections, 54 runs: 2 to 4 s each on 4 vCPUs, summing to 2.4 min.", "Its runs, timed or not, include those on the perfect crystal, and the semilocal search for the defect's structures."]}}